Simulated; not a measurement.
{"material": "NbB on Ge(001)", "family": "metallic compounds on silicon and germanium", "design": {"semiconductor": "Ge", "face": "(001)", "contact": "NbB"}, "name": "NbB on Ge(001)", "semiconductor": "Ge", "semiconductor_face": "(001)", "contact": "NbB", "contact_structure": "relaxed from COD 1511254", "contact_space_group": "Cmcm", "spin": "none, so any magnetic order is left out", "terminating_element": null, "segregated_element": null, "method": "Periodic cells of alternating semiconductor and contact, each with two interfaces and its own orientation of the contact, which takes the strain. The learned potential PET-MAD chose each cell's endings and arrangement. Our DFT code then relaxed all but the semiconductor's middle in r²SCAN (PAW, 480 eV). A barrier joins r²SCAN's Fermi level to the bulk's HSE06 band edges through the electrostatic potential in that middle, with spin–orbit coupling in the valence edge. It and the interface energy are means of the cell's two interfaces. The interface energy is against the bulk semiconductor and the strained contact, whose strain energy is the learned potential's, at the chemical potentials given, which are in the middle of any range that is left free, and against the pure element for any added atoms. That with no reservoir has each cell at the potentials that favour it least, of those that the two crystals allow. A relaxation has settled once its forces are under 0.12 eV/Å and the next step promises under 0.03 eV, or once they are under 0.35 eV/Å and two steps have gained under 0.03 eV.", "check_against_measurements": {"summary": "This method failed its comparison with measurements on such contacts. Against published barriers of 12 compound contacts on Si and Ge, half of them sputtered nitrides and most with one reading, it was 0.30 eV off (root mean square). The difference between two contacts was 0.36 eV off, which is worse than the 0.26 eV of predicting none, and had the right sign in only 7 of 18 pairs that differ by 0.2 eV or more. Three of the nitrides, including the worst miss, had an amorphous layer at the interface, which the calculation lacks, but it fails without them too. SiGe and interface energies are unchecked. So these values are this method's, and aren't known to be a real contact's.", "properties": {}}, "known_limit": "In the comparison with measurements, six of the seven contacts on Ge whose electron barriers were calculated under 0.35 eV measure 0.49 to 0.60 eV. So a low calculated electron barrier on Ge, or a high one for holes, is probably not a real contact's.", "notes": ["with one cell, the barrier is that of the arrangement found, and another search could give a different one", "every interface is clean and at 0 K; the search lets the outer 3 to 4 Å of each crystal mix, which for a reactive metal can take up most or all of the contact, as that may be only 11 Å thick", "the search is short and can miss the lowest arrangement, and the barriers have no image lowering or band bending", "the k-mesh is shifted to leave out the zone's centre, so states at a band's very edge aren't sampled; a negative barrier means that the Fermi level lies in the band, and its size is rough", "VASP supplied the band edges' small steps from the k-mesh to the true extrema, and the spin–orbit shift"], "caution": "Some of these results are doubtful; see the notes after them.", "electron_barrier_eV": 0.63, "hole_barrier_eV": 0.03, "hse06_band_gap_eV": 0.65, "interface_energy_J_per_m2": 1.64, "interface_energy_with_no_reservoir_J_per_m2": 1.81, "values_are": "means over the cells", "cells_without_a_result": 0, "barrier_standard_error_eV": 0.14, "barrier_standard_error_is": "from the 0.14 eV by which such a contact's cells usually scatter", "chemical_potentials_against_the_elements_eV": {"Ge": 0.0, "Nb": -0.85, "B": -0.85}, "cells": [{"contact_face": "(010)", "contact_strains_percent": [0.2, -3.8], "area_angstrom2": 80.5, "formula": "B48Ge78Nb50", "electron_barrier_eV": 0.63, "hole_barrier_eV": 0.03, "interface_energy_J_per_m2": 1.64, "rough_electron_barriers_at_the_semiconductors_upper_and_lower_faces_from_the_field_in_its_middle_eV": [0.56, 0.7], "depth_of_the_deepest_atom_whose_bonding_differs_from_the_bulks_angstrom": 4.3, "k_mesh": [4, 4, 1], "largest_force_eV_per_angstrom": 0.097, "relaxation_settled": true, "thickest_mixed_layer_angstrom": 0.3, "contact_atoms": 98, "contact_atoms_over_3.6_angstrom_from_the_semiconductors": 66, "structure_from_the_learned_potential": {"lattice_angstrom": [[4.013, 8.027, 0.0], [-8.027, 4.013, 0.0], [-1.302, 0.907, 35.491]], "species": ["Nb", "Nb", "Nb", "Nb", "Nb", "Nb", "Nb", "Nb", "B", "B", "B", "B", "B", "B", "B", "B", "B", "B", "B", "B", "B", "B", "B", "B", "Nb", "Nb", "Nb", "Nb", "Nb", "Nb", "Nb", "Nb", "Ge", "Ge", "Ge", "Ge", "Ge", "Ge", "Ge", "Nb", "Ge", "Ge", "Ge", "Ge", "Ge", "Ge", "Ge", "Ge", "Ge", "Ge", "Ge", "Ge", "Ge", "Ge", "Ge", "Ge", "Ge", "Ge", "Ge", "Ge", "Ge", "Ge", "Ge", "Ge", "Ge", "Ge", "Ge", "Ge", "Ge", "Ge", "Ge", "Ge", "Ge", "Ge", "Ge", "Ge", "Ge", "Ge", "Ge", "Ge", "Ge", "Ge", "Ge", "Ge", "Ge", "Ge", "Ge", "Ge", "Ge", "Ge", "Ge", "Ge", "Ge", "Ge", "Ge", "Ge", "Ge", "Ge", "Ge", "Ge", "Ge", "Ge", "Ge", "Ge", "Ge", "Ge", "Nb", "Ge", "Ge", "Ge", "Ge", "Ge", "Nb", "Nb", "Nb", "Nb", "Nb", "Nb", "Nb", "Nb", "B", "B", "B", "B", "B", "B", "B", "B", "B", "B", "B", "B", "B", "B", "B", "B", "Nb", "Nb", "Nb", "Nb", "Nb", "Nb", "Nb", "Nb", "Nb", "Nb", "Nb", "Nb", "Nb", "Nb", "Nb", "Nb", "B", "B", "B", "B", "B", "B", "B", "B", "B", "B", "B", "B", "B", "B", "B", "B", "Nb", "Nb", "Nb", "Nb", "Nb", "Nb", "Nb", "Nb"], "cartesian_positions_angstrom": [[-0.368, 5.579, -13.872], [0.653, 2.562, -13.872], [2.655, 6.582, -13.855], [-1.368, 8.578, -13.862], [-6.372, 3.578, -13.864], [-2.367, 1.561, -13.855], [-4.359, 7.574, -13.84], [-3.369, 4.584, -13.84], [1.658, 4.56, -13.104], [0.642, 7.581, -13.067], [-3.361, 9.58, -13.076], [-0.358, 0.567, -13.065], [-1.367, 3.578, -13.094], [-4.376, 2.576, -13.08], [-2.358, 6.576, -13.017], [-5.375, 5.581, -13.033], [0.146, 4.068, -12.191], [-4.857, 9.085, -12.136], [-2.875, 3.068, -12.14], [-1.865, 10.093, -12.161], [-0.858, 7.077, -12.104], [-6.879, 5.08, -12.112], [-3.862, 6.08, -12.071], [2.146, 8.087, -12.046], [1.163, 6.038, -11.319], [-3.863, 11.085, -11.303], [0.13, 9.104, -11.291], [-0.874, 2.096, -11.295], [-5.888, 7.124, -11.241], [-2.849, 8.116, -11.196], [-1.839, 5.02, -11.225], [-4.876, 4.049, -11.24], [-3.865, 6.089, -9.779], [-1.872, 10.108, -9.616], [0.942, 1.155, -9.675], [-4.983, 9.25, -9.538], [0.157, 4.049, -9.49], [-0.566, 6.973, -9.654], [-2.8, 2.9, -9.47], [2.101, 8.086, -9.418], [-6.02, 3.852, -7.892], [-4.695, 8.129, -7.084], [0.341, 8.031, -7.22], [-3.692, 3.968, -7.15], [3.625, 8.012, -7.11], [0.685, 4.014, -7.007], [-2.258, 8.041, -8.207], [0.031, 10.011, -5.695], [-4.012, 6.045, -5.733], [-4.07, 10.057, -5.652], [-0.0, 1.996, -5.702], [0.043, 6.05, -5.728], [2.007, 6.02, -4.257], [-2.007, 2.007, -4.257], [-2.007, 6.02, -4.257], [-2.007, 10.033, -4.257], [-6.02, 6.02, -4.257], [2.007, 8.027, -2.838], [-2.007, 4.013, -2.838], [-2.007, 8.027, -2.838], [-6.02, 4.013, -2.838], [-6.02, 8.027, -2.838], [-4.013, 8.027, -1.419], [0.0, 0.0, -1.419], [0.0, 4.013, -1.419], [0.0, 8.027, -1.419], [-4.013, 4.013, -1.419], [-4.013, 10.033, 0.0], [0.0, 2.007, 0.0], [0.0, 6.02, 0.0], [0.0, 10.033, 0.0], [-4.013, 6.02, 0.0], [-2.007, 6.02, 1.419], [-2.007, 10.033, 1.419], [-6.02, 6.02, 1.419], [2.007, 6.02, 1.419], [-2.007, 2.007, 1.419], [-2.007, 8.027, 2.838], [-6.02, 4.013, 2.838], [-6.02, 8.027, 2.838], [2.007, 8.027, 2.838], [-2.007, 4.013, 2.838], [0.0, 4.013, 4.257], [0.0, 8.027, 4.257], [-4.013, 4.013, 4.257], [-4.013, 8.027, 4.257], [0.0, 0.0, 4.257], [0.017, 5.988, 5.628], [-0.017, 10.057, 5.634], [-4.01, 6.019, 5.7], [-4.021, 10.032, 5.726], [-0.004, 2.01, 5.758], [-1.954, 5.982, 7.061], [1.95, 6.092, 7.118], [-1.96, 9.999, 7.114], [-2.105, 2.002, 7.137], [-5.976, 5.986, 7.214], [-1.214, 7.964, 8.326], [-5.968, 8.092, 8.545], [-2.333, 4.046, 8.566], [-6.165, 3.897, 8.625], [1.415, 8.076, 8.609], [-0.144, 3.753, 9.708], [-4.217, 11.472, 10.084], [-2.516, 7.583, 10.385], [-4.555, 9.033, 10.432], [-1.682, 1.504, 10.958], [-5.625, 3.534, 11.104], [-2.761, 4.384, 11.13], [-0.439, 8.656, 11.187], [0.45, 5.605, 11.218], [-6.618, 6.362, 11.239], [-2.68, 9.486, 12.705], [-1.682, 6.485, 12.704], [-0.652, 3.507, 12.731], [-7.704, 4.434, 12.742], [1.39, 7.492, 12.784], [-4.65, 5.446, 12.787], [-5.662, 8.479, 12.784], [-3.673, 2.511, 12.832], [-1.656, 1.485, 13.532], [-0.657, 8.495, 13.595], [-6.685, 6.464, 13.6], [0.342, 5.48, 13.608], [-3.67, 7.476, 13.616], [-4.666, 10.482, 13.629], [-5.687, 3.464, 13.659], [-2.656, 4.488, 13.656], [-2.163, 7.991, 14.528], [-0.157, 1.969, 14.535], [-1.16, 4.986, 14.559], [0.846, 8.989, 14.565], [-3.166, 10.985, 14.574], [-5.174, 6.973, 14.581], [1.851, 5.971, 14.582], [-4.178, 3.985, 14.61], [-0.164, 6.983, 15.34], [2.856, 7.994, 15.35], [-2.154, 2.97, 15.353], [0.846, 3.972, 15.352], [-4.163, 8.985, 15.36], [-1.17, 9.983, 15.361], [-6.181, 4.978, 15.363], [-3.156, 5.989, 15.365], [-4.168, 3.974, 17.21], [0.848, 8.99, 17.201], [-0.156, 1.967, 17.206], [-3.167, 10.998, 17.211], [-2.161, 7.987, 17.21], [-1.157, 4.977, 17.209], [1.852, 5.981, 17.204], [-5.172, 6.985, 17.207], [-1.158, 9.994, 17.99], [-0.153, 6.985, 17.987], [2.854, 7.988, 17.988], [-4.169, 8.99, 17.992], [-3.165, 5.982, 17.992], [-2.162, 2.97, 17.988], [0.85, 3.974, 17.987], [-6.175, 4.979, 17.991], [-3.667, 2.468, 18.997], [1.35, 7.487, 18.995], [-7.68, 4.477, 18.998], [-2.663, 9.493, 19.0], [-1.659, 6.483, 18.998], [-0.656, 3.472, 18.996], [-5.673, 8.49, 19.0], [-4.67, 5.481, 19.002], [-0.656, 8.49, 19.78], [0.351, 5.48, 19.776], [-4.671, 10.497, 19.778], [-3.667, 7.486, 19.781], [-2.664, 4.475, 19.776], [-1.66, 1.466, 19.778], [-6.673, 6.485, 19.78], [-5.671, 3.473, 19.779]]}, "structure_relaxed_in_r2scan": {"lattice_angstrom": [[4.013, 8.027, 0.0], [-8.027, 4.013, 0.0], [-1.404, 0.923, 35.494]], "species": ["Nb", "Nb", "Nb", "Nb", "Nb", "Nb", "Nb", "Nb", "B", "B", "B", "B", "B", "B", "B", "B", "B", "B", "B", "B", "B", "B", "B", "B", "Nb", "Nb", "Nb", "Nb", "Nb", "Nb", "Nb", "Nb", "Ge", "Ge", "Ge", "Ge", "Ge", "Ge", "Ge", "Nb", "Ge", "Ge", "Ge", "Ge", "Ge", "Ge", "Ge", "Ge", "Ge", "Ge", "Ge", "Ge", "Ge", "Ge", "Ge", "Ge", "Ge", "Ge", "Ge", "Ge", "Ge", "Ge", "Ge", "Ge", "Ge", "Ge", "Ge", "Ge", "Ge", "Ge", "Ge", "Ge", "Ge", "Ge", "Ge", "Ge", "Ge", "Ge", "Ge", "Ge", "Ge", "Ge", "Ge", "Ge", "Ge", "Ge", "Ge", "Ge", "Ge", "Ge", "Ge", "Ge", "Ge", "Ge", "Ge", "Ge", "Ge", "Ge", "Ge", "Ge", "Ge", "Ge", "Ge", "Ge", "Ge", "Ge", "Nb", "Ge", "Ge", "Ge", "Ge", "Ge", "Nb", "Nb", "Nb", "Nb", "Nb", "Nb", "Nb", "Nb", "B", "B", "B", "B", "B", "B", "B", "B", "B", "B", "B", "B", "B", "B", "B", "B", "Nb", "Nb", "Nb", "Nb", "Nb", "Nb", "Nb", "Nb", "Nb", "Nb", "Nb", "Nb", "Nb", "Nb", "Nb", "Nb", "B", "B", "B", "B", "B", "B", "B", "B", "B", "B", "B", "B", "B", "B", "B", "B", "Nb", "Nb", "Nb", "Nb", "Nb", "Nb", "Nb", "Nb"], "cartesian_positions_angstrom": [[-0.303, 5.566, -13.857], [0.706, 2.55, -13.851], [2.719, 6.576, -13.854], [-1.307, 8.571, -13.852], [-6.321, 3.569, -13.851], [-2.311, 1.553, -13.847], [-4.302, 7.559, -13.837], [-3.32, 4.576, -13.849], [1.722, 4.546, -13.09], [0.701, 7.576, -13.061], [-3.301, 9.567, -13.053], [-0.299, 0.557, -13.047], [-1.318, 3.572, -13.075], [-4.319, 2.574, -13.067], [-2.298, 6.562, -13.007], [-5.315, 5.565, -13.003], [0.213, 4.056, -12.176], [-4.795, 9.073, -12.132], [-2.82, 3.06, -12.133], [-1.804, 10.094, -12.148], [-0.789, 7.069, -12.105], [-6.825, 5.066, -12.093], [-3.8, 6.063, -12.062], [2.207, 8.079, -12.059], [1.236, 6.048, -11.327], [-3.823, 11.076, -11.289], [0.194, 9.103, -11.277], [-0.831, 2.073, -11.265], [-5.806, 7.123, -11.208], [-2.773, 8.09, -11.194], [-1.773, 5.007, -11.218], [-4.824, 4.037, -11.222], [-3.781, 6.083, -9.68], [-1.83, 10.015, -9.601], [0.985, 1.122, -9.687], [-4.91, 9.252, -9.512], [0.195, 4.079, -9.496], [-0.468, 6.956, -9.641], [-2.737, 2.825, -9.404], [2.135, 8.081, -9.403], [-6.042, 3.785, -7.92], [-4.753, 8.115, -7.078], [0.356, 8.064, -7.19], [-3.721, 4.002, -7.175], [3.63, 7.978, -7.082], [0.655, 4.029, -7.013], [-2.267, 7.873, -8.226], [0.02, 10.04, -5.69], [-4.021, 6.071, -5.722], [-4.071, 10.024, -5.641], [0.014, 1.989, -5.711], [0.029, 6.065, -5.724], [2.007, 6.02, -4.257], [-2.007, 2.007, -4.257], [-2.007, 6.02, -4.257], [-2.007, 10.033, -4.257], [-6.02, 6.02, -4.257], [2.007, 8.027, -2.838], [-2.007, 4.013, -2.838], [-2.007, 8.027, -2.838], [-6.02, 4.013, -2.838], [-6.02, 8.027, -2.838], [-4.013, 8.027, -1.419], [0.0, 0.0, -1.419], [0.0, 4.013, -1.419], [0.0, 8.027, -1.419], [-4.013, 4.013, -1.419], [-4.013, 10.033, 0.0], [0.0, 2.007, 0.0], [0.0, 6.02, 0.0], [0.0, 10.033, 0.0], [-4.013, 6.02, 0.0], [-2.007, 6.02, 1.419], [-2.007, 10.033, 1.419], [-6.02, 6.02, 1.419], [2.007, 6.02, 1.419], [-2.007, 2.007, 1.419], [-2.007, 8.027, 2.838], [-6.02, 4.013, 2.838], [-6.02, 8.027, 2.838], [2.007, 8.027, 2.838], [-2.007, 4.013, 2.838], [0.0, 4.013, 4.257], [0.0, 8.027, 4.257], [-4.013, 4.013, 4.257], [-4.013, 8.027, 4.257], [0.0, 0.0, 4.257], [0.026, 5.988, 5.63], [-0.018, 10.066, 5.628], [-4.006, 6.003, 5.688], [-3.997, 10.042, 5.694], [0.02, 2.012, 5.751], [-1.96, 5.958, 7.051], [1.996, 6.14, 7.081], [-1.968, 10.012, 7.11], [-2.086, 2.013, 7.097], [-5.948, 5.967, 7.222], [-1.242, 7.956, 8.277], [-5.823, 8.129, 8.433], [-2.2, 4.013, 8.583], [-6.249, 3.883, 8.652], [1.381, 8.114, 8.539], [0.041, 3.876, 9.553], [-4.332, 11.48, 10.084], [-2.438, 7.639, 10.407], [-4.546, 9.018, 10.412], [-1.798, 1.51, 10.97], [-5.673, 3.496, 11.077], [-2.76, 4.43, 11.123], [-0.358, 8.827, 11.0], [0.399, 5.608, 11.228], [-6.697, 6.45, 11.253], [-2.714, 9.499, 12.664], [-1.739, 6.468, 12.718], [-0.708, 3.522, 12.759], [-7.744, 4.454, 12.75], [1.33, 7.508, 12.787], [-4.721, 5.451, 12.777], [-5.712, 8.504, 12.813], [-3.704, 2.514, 12.853], [-1.699, 1.497, 13.562], [-0.702, 8.496, 13.613], [-6.731, 6.491, 13.642], [0.291, 5.488, 13.657], [-3.716, 7.476, 13.595], [-4.707, 10.503, 13.614], [-5.727, 3.48, 13.681], [-2.716, 4.492, 13.686], [-2.211, 7.997, 14.518], [-0.201, 1.981, 14.544], [-1.208, 4.992, 14.592], [0.802, 9.001, 14.577], [-3.212, 10.995, 14.565], [-5.215, 6.982, 14.58], [1.81, 5.99, 14.597], [-4.217, 3.997, 14.636], [-0.21, 6.998, 15.372], [2.816, 8.005, 15.368], [-2.197, 2.976, 15.392], [0.804, 3.983, 15.39], [-4.207, 8.993, 15.363], [-1.212, 9.996, 15.378], [-6.224, 4.988, 15.379], [-3.208, 6.002, 15.385], [-4.212, 3.984, 17.228], [0.805, 9.0, 17.22], [-0.2, 1.972, 17.227], [-3.212, 11.002, 17.224], [-2.204, 7.996, 17.226], [-1.203, 4.988, 17.227], [1.809, 5.986, 17.217], [-5.215, 6.992, 17.224], [-1.2, 10.003, 18.009], [-0.196, 6.993, 18.003], [2.809, 7.994, 18.005], [-4.21, 8.999, 18.004], [-3.206, 5.99, 18.008], [-2.205, 2.978, 18.003], [0.805, 3.981, 18.007], [-6.22, 4.985, 18.008], [-3.711, 2.476, 19.019], [1.308, 7.494, 19.011], [-7.727, 4.482, 19.016], [-2.704, 9.5, 19.015], [-1.7, 6.492, 19.018], [-0.701, 3.48, 19.014], [-5.715, 8.497, 19.016], [-4.714, 5.488, 19.018], [-0.701, 8.498, 19.799], [0.308, 5.485, 19.795], [-4.713, 10.5, 19.789], [-3.711, 7.495, 19.794], [-2.708, 4.487, 19.798], [-1.702, 1.472, 19.795], [-6.716, 6.49, 19.794], [-5.718, 3.484, 19.796]]}}], "notes_on_the_results": {"notes": ["at hole barriers under 0.02 eV the Fermi level is inside r²SCAN's own valence band, whose holes may hold the barrier up", "the search could add or remove atoms at the chemical potentials given, as if from a reservoir, and the interface energy includes what that gained; had the two crystals been their only source, with pure elements left over, the same cells would give 1.81 J/m², or less if those elements reacted in turn"]}, "run_times": ["structure search with the learned potential PET-MAD, 3 runs (176 to 191 atoms): 837 to 1,246 s each on 16 vCPUs (AMD EPYC).", "r²SCAN relaxation in our DFT code (176 atoms): 381 s on 16 vCPUs (AMD EPYC).", "r²SCAN single point in our DFT code (176 atoms): 683 s on 60 vCPUs (Intel Xeon)."]}